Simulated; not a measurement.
{"formula": "LaRhF6", "space_group": "Fm-3m", "property": "band gap", "method": {"name": "HSE06, without phonons or spin–orbit coupling, but for the values that name the coupling", "program": "dft", "known_error": "In our tests on 13 compounds of Ru, Rh or Os without moments, to which it gave under 2.3 eV, HSE06's gap was always wider than the measured one, by 0.35 eV on average."}, "notes": ["If this gap lies between the filled and the empty d levels of Rh, excitations within that shell can absorb light far below it."], "values": {"band_gap_eV": 4.38, "gap_type": "indirect, but nearly direct", "valence_top_at": "X", "conduction_bottom_at": "Γ", "least_direct_gap_eV": 4.4, "least_direct_gap_at": "X", "band_gap_with_spin_orbit_eV": 4.28}, "structure": {"cell": {"a": 8.586}, "sites": [["La", "4a", 0, 0, 0], ["Rh", "4b", 0.5, 0.5, 0.5], ["F", "24e", 0.2702, 0, 0]], "relaxed_in": "r²SCAN", "starting_structure": "a calculated one from the Alexandria database"}, "ground_state": {"method": "r²SCAN", "program": "dft", "energy_above_hull_meV_per_atom": 105, "band_gap_eV": 2.5, "magnetic_order": "none"}, "notes_on_the_results": {"notes": ["The gap with spin–orbit coupling is HSE06's, less the 0.10 eV that the coupling takes from the gap in r²SCAN on this structure."]}, "run_times": {"this_property": ["HSE06 single point (8 atoms, 4×4×4 k-mesh): 9 s on 16 vCPUs (AMD EPYC).", "r²SCAN+SOC single point with band energies (8 atoms, 4×4×4 k-mesh, with a search for the band edges over many further k-points): 6 s on 16 vCPUs (AMD EPYC).", "Together these used 4.0 vCPU-minutes.", "Of these, the runs added for a study of the band edges with spin–orbit coupling (methods run: r²SCAN+SOC) used 96 vCPU-seconds.", "A calculation may also rest on runs that weren't added for it."]}}